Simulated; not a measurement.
{"formula": "HfP2O6F2", "space_group": "P-3m1", "property": "band gap under pressure", "method": {"name": "r²SCAN+rVV10, from cells of slightly less and more volume with the shape and atoms relaxed, at 0 K", "program": "dft", "known_error": "In our tests of r²SCAN on nine mostly stiff crystals without moments, the gap's dE/d ln V was on average 1.0 eV from the measured one and its dE/dP 7 meV per GPa, though a soft crystal's error per GPa can be many times that."}, "notes": ["Its molecules, chains or layers are only weakly bound to one another, so the modulus, and any slope per GPa, is rough.", "The slopes leave out spin–orbit coupling, which can change them.", "The remaining notes are on the crystal's structure and ground state.", "The gap in r²SCAN+rVV10 is typically 20 to 30% too narrow, by our tests."], "caution": "Some of these results are doubtful; see the notes after them.", "structure": {"cell": {"a": 5.431, "c": 5.721}, "sites": [["Hf", "1a", 0, 0, 0], ["P", "2d", "1/3", "2/3", 0.275], ["O", "6i", 0.1788, 0.8212, 0.2051], ["F", "2d", "1/3", "2/3", 0.5457]], "relaxed_in": "r²SCAN+rVV10", "starting_structure": "a calculated one, made by putting other elements into a structure from the Materials Project or the Crystallography Open Database and relaxing it with the learned potential PET-OMat"}, "values": {"gap_slope_with_pressure_meV_per_GPa": -33.5, "gap_slope_with_log_volume_eV": 0.59, "least_direct_gap_slope_with_log_volume_eV": 0.59, "hydrostatic_bulk_modulus_GPa": 17.6}, "ground_state": {"method": "r²SCAN+rVV10", "program": "dft", "energy_above_hull_meV_per_atom": 0, "band_gap_eV": 5.47, "band_gap_with_spin_orbit_eV": 5.44, "magnetic_order": "none"}, "notes_on_the_results": {"notes": ["With 2% less and more volume (steps of 0.02 in ln V), and the shape and atoms relaxed, the pressure changes by +0.37 and −0.34 GPa, which is a bulk modulus of 17.6 GPa. Each 1% of volume changes a by −0.01% and c by 1.02%.", "The r²SCAN+rVV10 gap changes by −13 meV when squeezed and by +11 meV when stretched, so dE/d ln V is 0.59 eV and dE/dP is −33.5 meV per GPa.", "The gap stays direct, so the least direct gap has nearly the same slope.", "A slope of under 1 eV in the volume is within the method's error, so even its sign is unsure."]}, "run_times": {"this_property": ["r²SCAN+rVV10 relaxation in a fixed cell, 5 runs (11 atoms, 336 k-points): from 9 s (1 step) to 12 s (5 steps) on 16 vCPUs (AMD EPYC), summing to 53 s.", "r²SCAN+rVV10 single point with band energies, 3 runs (11 atoms, bands at 44 k-points): from 9 s (100 k-points) to 11 s (72 k-points) on 4 vCPUs (AMD EPYC), summing to 30 s.", "Together these used 16 vCPU-minutes."]}}